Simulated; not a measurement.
{"formula": "Ba3CeS7", "space_group": "Imm2", "property": "spin–orbit splittings at the band edges", "method": {"name": "r²SCAN with spin–orbit coupling", "program": "dft", "known_error": "In our tests on 11 semiconductors with no atom heavier than tellurium, r²SCAN's split-off energies were typically 5% under the measured ones (in Carrier and Wei, arXiv:cond-mat/0403409), while its gaps are usually too narrow, and its spin splittings have had only one test against measurement (Sakano et al., arXiv:1205.3005)."}, "notes": ["The bands, and so the gap, were made self-consistent with spin–orbit coupling, with no atom moved.", "Coordinates of k are in the reciprocal axes of the conventional cell.", "The remaining notes are on the crystal's structure and ground state.", "r²SCAN leaves the 4f electron of trivalent Ce at the Fermi level, which can make an insulator a metal. A partly filled 4f shell has several states in r²SCAN, and a calculation can end in one that is up to 0.1 eV per atom above the lowest.", "The gap in r²SCAN+rVV10 is typically 20 to 30% too narrow, by our tests."], "caution": "The crystal's structure or ground state is in some doubt; see the notes after the results.", "structure": {"cell": {"a": 5.559, "b": 11.984, "c": 9.113}, "sites": [["Ba", "2a", 0, 0, 0], ["Ba", "4d", 0, 0.2585, 0.2958], ["Ce", "2b", 0, 0.5, 0.9132], ["S", "2a", 0, 0, 0.3568], ["S", "4c", 0.3127, 0, 0.7034], ["S", "4d", 0, 0.271, 0.951], ["S", "4d", 0, 0.4129, 0.6169]], "relaxed_in": "r²SCAN+rVV10", "starting_structure": "a calculated one, made by putting other elements into a structure from the Materials Project or the Crystallography Open Database and relaxing it with the learned potential PET-OMat"}, "values": {"r²SCAN_gap_without_the_coupling_eV": 1.19, "r²SCAN_gap_with_the_coupling_eV": 1.06, "valence_top_at": "zone-boundary point k = (0, 1, 0)", "conduction_bottom_at": "near k = (0.25, 0.5, 0.5)", "valence_spin_splitting_meV": 0, "valence_spin_splitting_coefficient_α_eV_Å": "under 0.05", "conduction_spin_splitting_meV": 88}, "ground_state": {"method": "r²SCAN+rVV10", "program": "dft", "energy_above_hull_meV_per_atom": 6, "magnetic_order": "none"}, "notes_on_the_results": {"notes": ["Without the coupling, neither edge is a threefold level that lies clear of the other bands, so no split-off energy is given.", "Spins at the valence edge: the band's two branches lie within 1 meV of each other. Near the zone-boundary point k = (0, 1, 0) they have no splitting that is linear in k, or one with a coefficient under 0.05 eV Å. The fit gives about 0.030, which is too small to be resolved here.", "Spins at the conduction edge: the next level's spin isn't opposed to the edge's. The edge and the nearest level with an opposed spin lie 88 meV apart. The edge is a valley away from the k-points at which time reversal makes them meet, so it has no linear coefficient. Of such points the band comes nearest to the edge at the zone-boundary point k = (0.5, 0.5, 0), 17 meV higher, near which its branches part by 2αk, with α of 0.10 eV Å along [3 −1 0], under 0.05 along [0 0 1], and next to nothing at right angles to both.", "The remaining notes are on the crystal's structure and ground state.", "Its Ce comes out tetravalent, with no moment, which is doubtful in a compound without N, O, F or Cl: in our tests Ce was trivalent in all 30 such compounds that had a gap and a measured structure, though most of their formulas ask for that. So the real crystal, if it exists, may have moments on Ce, and then a narrower gap or none, whatever the method's usual error."]}, "run_times": {"this_property": ["r²SCAN single point, 2 runs (11 atoms): 8 s (32 k-points) and 17 s (144 k-points) on 4 vCPUs (AMD EPYC).", "r²SCAN single point with band energies, 2 runs (11 atoms, 32 k-points): 15 s (bands at 27 k-points) and 20 s (bands at 56 k-points) on 4 vCPUs (AMD EPYC).", "r²SCAN+SOC single point with band energies (11 atoms, 32 k-points, with a search for the band edges over many further k-points): 20 s on 16 vCPUs (AMD EPYC).", "Together these used 9.3 vCPU-minutes."]}}